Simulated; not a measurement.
{"formula": "PaPoO", "space_group": "P4/nmm", "property": "magnetic ground state among collinear orders", "method": {"name": "r²SCAN+rVV10", "program": "dft", "known_error": "On compounds of Ce, Yb and the actinides in our tests, it told rightly whether a magnet has a net moment or is an antiferromagnet in 29 of 41, and gave moments to 30 of 43 that have no magnetic order."}, "notes": ["The moments are spins alone, and a site's is that within a sphere whose radius is about 0.4 of its atom's shortest bond.", "The values with spin–orbit coupling rest on a further run, with no atom moved and the spins started along c. All the others leave it out.", "The polarisation is averaged over about 0.1 eV.", "Nearly all the compounds of Po from which the hull is built are copies of like elements' compounds, so a missing competing phase is likelier than usual.", "Few compounds of Pa have been made, so a missing competing phase is likelier than usual.", "A partly filled 5f shell has several states in r²SCAN, and a calculation can end in one that is up to 0.1 eV per atom above the lowest, with another gap and another ranking of the magnetic orders. In our tests, r²SCAN's volumes for metals with moments on uranium, plutonium or americium ran from 6% too small to 15% too large.", "Without a U, r²SCAN+rVV10 can turn an insulating oxide or halide with moments into a metal.", "r²SCAN+rVV10 can give a metal moments that are too large, or that the real one lacks, and can choose the wrong order."], "caution": "Some of these results are doubtful; see the notes after them.", "values": {"magnetic_order": "ferromagnetic", "kind_of_order_is_decided_in_this_method": true, "net_moment_μB_per_formula_unit": 1.0, "magnetisation_T": 0.17, "site_moments_μB": {"Pa": 0.79, "Po": -0.07, "O": -0.03}, "spin_polarisation_at_fermi_level_percent": 100, "whole_band_gap_of_the_insulating_spin_eV": 0.77, "with_spin_orbit": {"sizes_of_spin_moments_μB": {"Pa": 0.66}, "net_spin_moment_μB_per_formula_unit": 0.87}, "without_it_on_the_same_k_points": {"sizes_of_spin_moments_μB": {"Pa": 0.79}, "net_spin_moment_μB_per_formula_unit": 1.0}, "list_of_orders": [{"order": "parallel spins", "energy_meV_per_magnetic_atom": 0}, {"order": "spins opposed in 1/4 of the Pa–Pa pairs at 3.80 Å and 3/4 at 6.99 Å", "energy_meV_per_magnetic_atom": 26}, {"order": "spins opposed in none of the Pa–Pa pairs at 3.80 Å and all at 6.99 Å", "energy_meV_per_magnetic_atom": 30}, {"order": "spins opposed in half of the Pa–Pa pairs at 3.80 Å and half at 6.99 Å", "energy_meV_per_magnetic_atom": 38}, {"order": "spins opposed in all of the Pa–Pa pairs at 3.80 Å and none at 6.99 Å", "energy_meV_per_magnetic_atom": 44}]}, "structure": {"origin_choice": 2, "cell": {"a": 3.956, "c": 8.975}, "sites": [["Pa", "2c", 0.25, 0.25, 0.1431], ["Po", "2c", 0.25, 0.25, 0.6611], ["O", "2a", 0.75, 0.25, 0]], "relaxed_in": "r²SCAN+rVV10", "starting_structure": "a guess, made by putting other elements into another crystal's structure, with its cell estimated from like compounds, by learned potentials and a fit to DFT's volumes"}, "ground_state": {"method": "r²SCAN+rVV10", "program": "dft", "energy_above_hull_meV_per_atom": 0}, "notes_on_the_results": {"notes": ["By their coarse meshes of k-points, the list's energies can be several meV off.", "The moments on protactinium are the spins alone, without the orbital moment, which opposes the spin and is usually as large or larger. The real moments on protactinium, and their order, may be quite different, and in many such metals they vanish.", "This is the lowest state found from nine collinear starts. The list's distances and energies, per Pa, are from rougher runs with fewer k-points, on the structure relaxed from parallel spins. With the two compared states relaxed and with the full k-points, the best other state lies 4.8 meV per Pa higher. The best other state turns over less often than the simplest orders do, as with two layers up and two down, or unevenly, as with one spin in four. Against parallel spins, the lowest of the simplest lies at +23 meV per Pa with the full k-points. The list leaves out further states, from +49 up.", "The best other state, which lay at +26 meV per Pa in the rougher runs, has relaxed into a structure that differs from the ground state's by a strain of up to 1.9% and shifts of up to 0.08 Å. A start with parallel spins that is relaxed from there reaches no clearly lower form.", "It is a half-metal, with its gap in the minority spin. DFT can miss strong correlation in the 5f bands of protactinium, so the real states at the Fermi level may be quite different.", "Spin–orbit coupling takes the ground state's density of states at the Fermi level from 0.54 to 0.74 per eV per atom. So large a change may come from a sharp peak, and is then unreliable."]}}